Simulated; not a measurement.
{"formula": "SrPt3Sb2", "space_group": "C2/m", "property": "orbital make-up of the electronic states", "method": {"name": "r²SCAN, with Löwdin's projections of the states", "program": "our DFT code", "known_error": "In our tests on 61 crystals, our DFT code and VASP agreed within 0.05 eV on a centre and 1 point on a share nine times in ten, but another choice of orbitals often changes a share by 10 to 60% of itself, and typically moves a centre by 0.1 eV, or by 0.3 for an early metal's d and 0.7 for a metal's p."}, "notes": ["Our DFT code projects the states on free atoms' orbitals, made orthogonal by Löwdin's method, and our own script averages over energy, so counts and shares are approximate.", "A shell's centre is the mean energy of the middle 80% of its filled states, over all its element's atoms, and its marks are the means around their 10% and 90% points. Its count includes its share of the bonds, so a formally empty shell has one too.", "Energies are from the Fermi level, and states are counted down to −12 eV, or −17 for Sb 5s and Sb 5p. A shell may have gaps between its marks, so its centre is a mean and needn't be a level. Weight in a distant band can pull a mark far out, and the centre too.", "Densities of states are of both spins, and are converged to about 5%, except beside narrow peaks and in dips. Those at the Fermi level are averaged over about 0.1 eV, so beside a steep edge they take in its tail.", "The rest of the states lies in shells that aren't named, such as most elements' outer s, or in no orbital, as between the atoms. Most metals' empty p shells aren't projected on, so their neighbours' counts and shares take in part of that weight.", "The empty d shell of Sr is projected on for the shares, and not for the counts.", "The d shell of Sr is wide enough to take in part of the neighbours' states, so its weight at the Fermi level can be too high.", "These states are calculated without spin–orbit coupling, which would split Pt 5d and Sb 5p."], "structure": {"cell": {"a": 17.193, "b": 4.332, "c": 10.857, "beta": 105.78}, "sites": [["Sr", "2a", 0, 0, 0], ["Sr", "4i", 0.1529, 0, 0.7], ["Pt", "2d", 0, 0.5, 0.5], ["Pt", "4i", 0.0483, 0, 0.3706], ["Pt", "4i", 0.2114, 0, 0.3522], ["Pt", "4i", 0.3491, 0, 0.0563], ["Pt", "4i", 0.366, 0, 0.8093], ["Sb", "4i", 0.2046, 0, 0.1001], ["Sb", "4i", 0.3439, 0, 0.5457], ["Sb", "4i", 0.4859, 0, 0.236]], "relaxed_in": "r²SCAN", "starting_structure": "a calculated one from the Alexandria database"}, "values": {"filled_shells": {"Pt 5d": {"electrons_per_atom": 9.2, "centre_eV": -3.33, "lower_mark_eV": -5.4, "upper_mark_eV": -1.5}, "Sb 5s": {"electrons_per_atom": 1.7, "centre_eV": -10.14, "lower_mark_eV": -11.8, "upper_mark_eV": -3.2}, "Sb 5p": {"electrons_per_atom": 3.5, "centre_eV": -4.16, "lower_mark_eV": -6.7, "upper_mark_eV": -0.8}}, "states_at_the_fermi_level_per_eV_per_atom": 0.45, "mean_states_per_eV_per_atom_in_ranges_from_the_fermi_level": {"−1.5 to 0 eV": 0.53, "−0.3 to 0 eV": 0.44, "0 to 0.3 eV": 0.44, "0 to 1.5 eV": 0.35}, "shares_at_the_fermi_level_percent": {"Pt 5d": 42, "Sb 5p": 32, "Sr 4d": 11, "Sb 5s": 3, "the rest": 10}, "states_at_the_fermi_level_per_eV_per_atom_of_its_element": {"Sr 4d": 0.31, "Pt 5d": 0.38, "Sb 5s": 0.047, "Sb 5p": 0.44}}, "ground_state": {"method": "r²SCAN", "program": "our DFT code", "energy_above_hull_meV_per_atom": 27, "magnetic_order": "none"}, "notes_on_the_results": {"notes": ["Within 1.5 eV of the Fermi level the density of states, per eV and atom and averaged over about 0.1 eV, is highest (0.69) at the lower end of that range. Within 1.5 eV of the Fermi level it is lowest (0.30) at +1.10 eV."]}, "run_times": {"this_property": ["Our DFT code, r²SCAN single point with density of states, 2 runs (18 atoms, 324 k-points, 1,792-point k-mesh for the density of states): 5.2 to 7.4 min each on 16 vCPUs (Intel Xeon).", "Of these, the runs added for the analysis of the shells (methods run: r²SCAN) used 84 vCPU-minutes.", "Of these, the runs added for the analysis of the Fermi level (methods run: r²SCAN) used 2.0 vCPU-hours.", "A calculation may also rest on runs that weren't added for it."]}}